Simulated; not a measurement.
{"film": "amorphous MgSiO₃", "guest": "Sr", "charge": "+2", "method": "Plane-wave PAW DFT in our DFT code, at Γ, in fixed periodic cells with one added atom of the guest. Many starts were proposed by a learned potential, and r²SCAN found every structure here, with a cutoff of 330 eV, coarse grids and a held total spin. Energies are single points at those structures, with a free spin and the program's search for lower electronic states, in r²SCAN, r²SCAN+rVV10 and PBEsol at 570 eV, and in HSE06 and DD-PBE0 at 510 eV. (The cutoffs are smooth, and the program's warnings quote their upper ends, 10% higher.) Another method may prefer another site, spin or path than r²SCAN's. DD-PBE0 is PBE0 with 1/ε∞ of exact exchange, here 0.4. A full shell with a wide gap was tested for a magnetic state only in r²SCAN. There is no spin–orbit coupling, and no thermal or zero-point term. A cell's highest filled and lowest empty Kohn–Sham levels are given where they lie at the guest, shifted for its images, which can put them outside the gap.", "cells": "The film is modelled by 5 periodic cells, with no surface, which were chosen from 8 for a low energy and a wide gap. They were quenched from the melt, with springs to keep hot anions from pairing: 5 by the learned potential NEP89, under 1 GPa, at a median of about 9 K/ps. The learned potential PET-MAD-S 1.6 then annealed each briefly and kept whichever of 210 or more local disturbances lowered it, and r²SCAN+rVV10 relaxed it to zero stress. This record uses 2 of them.", "check_against_measurements": "This film and charge haven't been checked. In the method's main check, which it missed, singly charged ions' barriers in SiO₂ and As₂Se₃ were about a quarter too low. Six looser comparisons were from 56% too low to 31% too high, and four disputed or doubtful measurements were missed by factors of 2 to 9.", "known_errors": "Cells' barriers scatter by a median 21% of their mean. A missed chain leaves a barrier too high, and a missed site too low. Searched twice as hard from another seed, 11 barriers under 2.8 eV moved by a mean of 7% (37% at worst). Higher ones are usually too high: 11 moved by a mean of 12% (39% at worst), mostly downwards. The RPA, at r²SCAN's structures, differed from 113 full shells' barriers by a mean of 4%, and VASP's r²SCAN from 14 barriers by 1%. In cells four times as large, 9 barriers at charge +1 moved by a mean of 1.4%, and 3 other saddles weren't found again. Real films have rarer and deeper traps, and other defects, than a few small cells do.", "film_alone": {"atoms_in_a_cell": {"Mg": 22, "O": 66, "Si": 22}, "density_g_per_cm3": 2.81, "r²SCAN_permittivity_at_Γ_as_a_median_of_three_cells": {"static": 7.14, "optical": 2.53}, "gap_at_Γ_eV": {"r²SCAN": 4.49, "r²SCAN+rVV10": 4.39, "PBEsol": 3.8, "HSE06": 5.57, "DD-PBE0": 7.84}}, "definitions": "A cell's barrier is the highest top on the lowest chain of hops found that takes the guest from its lowest site to a site at least 10 Å away, and counts from the lowest site. The search, in r²SCAN, pulled the guest from the low sites in many directions, ran elastic bands between some of them, converged the saddles that mattered, and relaxed to both sides of each. The other methods were run only at the first site and r²SCAN's one or two highest tops, so they can miss their own highest. It's that atom's own barrier, with no field and no other defect. The charge is the whole cell's, and the barrier has no correction for its images. The film's strain energy is that of its atoms as they stand, with the guest taken away, over the untouched film. Its lasting change compares the last site with the first, each emptied and relaxed. Two of the film's atoms count as bonded up to 0.33 Å over their covalent radii's sum, unless both are Si, Ge, B or P and they share two or more N, O or C neighbours. A bond is listed as broken or made only if their distance also changes by over 0.5 Å, and a metal's contacts with metals, Si or Ge aren't listed.", "this_charge's_mean_energy_over_the_stablest_at_mid-gap_eV": {"r²SCAN": 0.0, "HSE06": 0.0}, "mean_barrier_eV": {"r²SCAN": 3.56, "r²SCAN+rVV10": 3.56, "PBEsol": 3.44, "HSE06": 3.53, "DD-PBE0": 3.57}, "methods_spread_percent_of_r²SCAN's": 4, "methods_agree_on_the_cells'_order": true, "rates": {"about": "log₁₀ of the rate a second of such a move, from each method's mean barrier, with an assumed prefactor of 10¹³ a second, no field, and the film and the charge unchanged. An error of 0.2 eV is 1.5 powers of ten at 400 °C.", "100 °C": {"r²SCAN": -35.1, "r²SCAN+rVV10": -35.1, "PBEsol": -33.5, "HSE06": -34.7, "DD-PBE0": -35.2, "r²SCAN's_slowest_and_fastest_cells": [-42.6, -27.5]}, "400 °C": {"r²SCAN": -13.7, "r²SCAN+rVV10": -13.7, "PBEsol": -12.8, "HSE06": -13.4, "DD-PBE0": -13.7, "r²SCAN's_slowest_and_fastest_cells": [-17.8, -9.5]}}, "by_cell": {"cell 1": {"search": "5 paths that a learned potential proposed, 256 pulls and 14 bands met 66 sites and 24 converged saddles, in 8,870 force calls, of which the last 4,743 gained little or nothing.", "barrier_eV": {"r²SCAN": 3.0, "r²SCAN+rVV10": 2.98, "PBEsol": 2.82, "HSE06": 3.02, "DD-PBE0": 3.12}, "r²SCAN": {"lowest_site": {"film's_bonds_changed": {"broken": {"Mg–O": 1}, "made": {"Mg–O": 2}}, "neighbours_Å": "O 2.46, O 2.48, O 2.50, O 2.57, O 2.73, O 2.84, O 2.90", "guest's_Bader_charge_e": 1.66, "cell's_moment_μB": 0, "film's_strain_energy_eV": 1.94, "atoms_within_3.6_Å_of_the_guest_xyz": "O 1.24 -2.12 0.18; O 2.32 0.85 -0.17; O -0.98 -0.20 -2.29; O -0.93 0.61 2.32; O 1.46 -0.28 2.29; O 0.61 2.73 0.51; O -1.32 -2.06 1.55; Mg 0.74 -2.14 2.01; Si 2.19 2.33 0.51; Si 0.40 0.42 3.29; Mg -2.54 -0.68 2.21; O -1.83 2.35 -1.97; Mg -0.74 2.70 2.26"}, "highest_top": {"distance_from_the_lowest_site_Å": 4.2, "film's_bonds_changed_since_then": {"broken": {"Mg–O": 4}, "made": {"Mg–O": 1}}, "neighbours_Å": "O 2.44, O 2.52, O 2.55, O 2.57, O 2.68, O 2.71, Mg 2.75, O 2.79, O 3.17", "guest's_Bader_charge_e": 1.64, "cell's_moment_μB": 0, "film's_strain_energy_eV": 2.71, "atoms_within_3.6_Å_of_the_guest_xyz": "O 0.13 -0.43 2.40; O 2.30 -0.56 -0.86; O -2.28 -1.08 0.36; O 0.29 -1.68 -1.91; O -1.25 0.79 -2.24; O -2.24 1.46 0.45; Mg -1.67 0.27 2.16; O 0.40 2.49 -1.19; Si 1.62 -0.90 -2.28; Si 0.04 1.71 -2.56; O 2.67 -0.24 1.70; O 1.19 0.59 -2.93; Si 1.58 -1.16 2.64; Mg -1.28 -1.04 -3.05; Si 3.43 -0.70 0.32; Si -2.55 -2.43 -0.54"}, "hops": [{"top_eV": 3.0, "neighbours_at_the_top_Å": "O 2.44, O 2.52, O 2.55, O 2.57, O 2.68, O 2.71, Mg 2.75, O 2.79, O 3.17", "next_site_eV": 0.82, "neighbours_there_Å": "O 2.43, O 2.47, O 2.68, O 2.72, O 2.92, O 2.93, O 2.94, O 3.09", "guest_moves_Å": 4.9, "film's_largest_move_Å": 1.8, "lesser_sites_passed": 5}, {"top_eV": 2.58, "neighbours_at_the_top_Å": "O 2.41, O 2.54, O 2.56, O 2.59, O 2.62, O 2.75, O 2.79, O 2.80", "next_site_eV": 2.07, "neighbours_there_Å": "O 2.37, O 2.39, O 2.45, O 2.48, O 2.54, O 2.57, O 3.02", "guest_moves_Å": 4.1, "film's_largest_move_Å": 3.0, "lesser_sites_passed": 4}, {"top_eV": 2.99, "neighbours_at_the_top_Å": "O 2.31, O 2.37, O 2.47, O 2.48, O 2.50", "next_site_eV": 2.0, "neighbours_there_Å": "O 2.34, O 2.37, O 2.40, O 2.51, O 2.56, O 2.58, O 2.86", "guest_moves_Å": 3.0, "film's_largest_move_Å": 3.1, "lesser_sites_passed": 2}, {"top_eV": 2.61, "neighbours_at_the_top_Å": "O 2.28, O 2.35, O 2.39, O 2.57, O 3.03, O 3.09, O 3.10", "next_site_eV": 2.41, "neighbours_there_Å": "O 2.34, O 2.37, O 2.53, O 2.54, O 2.56", "guest_moves_Å": 1.9, "film's_largest_move_Å": 0.9}], "film's_bonds_changed_at_the_end": {"broken": {"Mg–O": 12}, "made": {"Mg–O": 11}}, "lasting_change_in_the_film_eV": 0.09}}, "cell 2": {"search": "5 paths that a learned potential proposed, 345 pulls and 11 bands met 141 sites and 49 converged saddles, in 16,451 force calls, of which the last 5,038 gained little or nothing.", "barrier_eV": {"r²SCAN": 4.12, "r²SCAN+rVV10": 4.13, "PBEsol": 4.06, "HSE06": 4.04, "DD-PBE0": 4.03}, "r²SCAN": {"lowest_site": {"film's_bonds_changed": {"broken": {"Mg–O": 18}, "made": {"Mg–O": 16}}, "neighbours_Å": "O 2.41, O 2.43, O 2.48, O 2.50, O 2.66, O 2.67, O 2.77, O 2.86", "guest's_Bader_charge_e": 1.65, "cell's_moment_μB": 0, "film's_strain_energy_eV": 2.05, "atoms_within_3.6_Å_of_the_guest_xyz": "O -1.86 -1.53 -0.04; O 1.10 -1.55 -1.51; O -1.51 1.85 0.68; O 1.01 1.84 1.36; O 2.13 -0.82 1.36; O -1.06 0.14 -2.44; O 1.21 1.89 -1.63; O -0.71 -0.26 2.76; Si -0.25 2.81 1.15; Mg 1.28 0.55 2.83; O 3.16 0.41 -0.77; Mg -2.12 -1.59 -1.98; Si 3.36 -0.74 0.33; Si 1.96 -2.73 -0.89; Mg 0.44 -1.04 -3.32; Si 2.65 1.21 -2.08"}, "highest_top": {"distance_from_the_lowest_site_Å": 3.9, "film's_bonds_changed_since_then": {"broken": {"Mg–O": 15, "Si–O": 1}, "made": {"Mg–O": 10, "Si–O": 1}}, "neighbours_Å": "O 2.33, O 2.34, O 2.52, O 2.56, O 2.74, O 2.86, O 3.09", "guest's_Bader_charge_e": 1.64, "cell's_moment_μB": 0, "film's_strain_energy_eV": 5.16, "atoms_within_3.6_Å_of_the_guest_xyz": "O -0.89 0.21 2.14; O 1.47 1.77 -0.46; O -1.17 2.05 -0.88; O 0.29 -2.49 -0.53; O -2.36 -0.14 -1.39; O 2.32 -0.24 -1.66; O 1.90 -1.24 2.10; Si -2.60 1.45 -1.15; Mg 0.02 -1.42 2.96; O 0.00 2.73 1.84; Si 2.56 1.39 -1.55; Mg -0.32 -2.28 -2.39; Si -0.59 1.61 2.87; Mg 1.84 2.61 1.21"}, "hops": [{"top_eV": 3.02, "neighbours_at_the_top_Å": "O 2.39, O 2.48, O 2.48, O 2.55, O 2.59, O 2.65, O 2.81, O 2.91, O 3.02", "next_site_eV": 1.6, "neighbours_there_Å": "O 2.44, O 2.44, O 2.49, O 2.52, O 2.59, O 2.65, O 2.69, O 2.94, O 3.05", "guest_moves_Å": 0.2, "film's_largest_move_Å": 1.4, "lesser_sites_passed": 1}, {"top_eV": 3.8, "neighbours_at_the_top_Å": "O 2.27, O 2.39, O 2.42, O 2.44, O 2.84, O 3.20", "next_site_eV": 2.72, "neighbours_there_Å": "O 2.30, O 2.34, O 2.53, O 2.67, O 2.70, O 2.85, O 3.12", "guest_moves_Å": 4.1, "film's_largest_move_Å": 1.0, "lesser_sites_passed": 1}, {"top_eV": 4.12, "neighbours_at_the_top_Å": "O 2.33, O 2.34, O 2.52, O 2.56, O 2.74, O 2.86, O 3.09", "next_site_eV": 2.47, "neighbours_there_Å": "O 2.34, O 2.60, O 2.70, O 2.72, O 2.73, O 2.76, O 2.90", "guest_moves_Å": 0.7, "film's_largest_move_Å": 2.8, "lesser_sites_passed": 2}, {"top_eV": 2.68, "neighbours_at_the_top_Å": "O 2.31, O 2.60, O 2.68, O 2.69, O 2.71, O 2.77", "next_site_eV": 2.49, "neighbours_there_Å": "O 2.30, O 2.58, O 2.62, O 2.63, O 2.65, O 2.96", "guest_moves_Å": 0.3, "film's_largest_move_Å": 1.2}, {"top_eV": 3.95, "neighbours_at_the_top_Å": "O 2.21, O 2.46, O 2.50, O 2.50, O 2.53, O 2.97", "next_site_eV": 1.77, "neighbours_there_Å": "O 2.40, O 2.43, O 2.43, O 2.55, O 2.63, O 2.68, O 2.76", "guest_moves_Å": 4.6, "film's_largest_move_Å": 1.6, "lesser_sites_passed": 1}, {"top_eV": 3.1, "neighbours_at_the_top_Å": "O 2.32, O 2.43, O 2.63, O 2.76, O 2.77", "next_site_eV": 1.44, "neighbours_there_Å": "O 2.50, O 2.58, O 2.66, O 2.77, O 2.78, O 2.83, O 2.87, O 2.88, O 3.05, O 3.15", "guest_moves_Å": 5.2, "film's_largest_move_Å": 0.9, "lesser_sites_passed": 1}], "film's_bonds_changed_at_the_end": {"broken": {"Mg–O": 16, "Si–O": 1}, "made": {"Mg–O": 17, "Si–O": 1}}, "lasting_change_in_the_film_eV": -0.1}}}, "doubts": ["Some of these results are doubtful; see the notes after them."], "notes_on_the_results": {"doubts": ["In the single step over the highest top in cell 2, one of the film's atoms moves 1.8 Å, and the guest only 0.4 Å. That may be what frees the guest, or a lower chain may avoid it."]}, "run_times": ["further relaxations at one charge, in r²SCAN at the searches' cutoff, in our DFT code, 2 runs (111 atoms): 57 to 68 s each on one H100.", "a stretch of the search for hops, in r²SCAN at the searches' cutoff, in our DFT code, 4 runs (111 atoms): 261 to 1,255 s each on one H100.", "searches for saddles and their ends with a learned potential, and not DFT, 4 runs (111 atoms): 432 to 672 s each on one shared H100.", "saddles from proposed paths, in r²SCAN at the searches' cutoff, in our DFT code, 2 runs (111 atoms): 104 to 122 s each on one H100.", "single points in r²SCAN, with the search for lower states, in our DFT code, 8 runs (110 to 111 atoms): 95 to 336 s each on 8 vCPUs (AMD EPYC 9755).", "single points in r²SCAN, then r²SCAN+rVV10, then PBEsol, with the search for lower states, in our DFT code, 6 runs (111 atoms): 65 to 121 s each on 8 vCPUs (AMD EPYC 9755).", "single points in HSE06, then DD-PBE0, with the search for lower states, in our DFT code, 6 runs (111 atoms): 16 to 30 s each on one H100.", "relaxations of the film with the guest taken out, in r²SCAN at the searches' cutoff, in our DFT code, 2 runs (110 atoms): 234 to 511 s each on 4 vCPUs (AMD EPYC 9755)."]}